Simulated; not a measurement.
{"formula": "Ce(SO4)2·4H2O", "space_group": "Fddd", "property": "Bader charges", "method": {"name": "r²SCAN+rVV10, with Bader's analysis of the density", "program": "our DFT code", "known_error": "In our tests on over 100 crystals, our DFT code's and VASP's mean charges of an element differed by 0.01 e in the median, and by about 0.3 e at most, in perchlorates, where our DFT code's match a calculation with all the electrons."}, "notes": ["Sites are numbered by element in the order of the structure's list, and are given only where an element's atoms differ by 0.05 e or more.", "A Bader charge is not an oxidation state: in a salt it's usually smaller, and in an alloy it also counts how the atoms share the space.", "Our own script averages the atoms' charges, and gives any maximum of the density on a bond between two like atoms of a non-metal or metalloid to those atoms.", "The remaining notes are on the crystal's structure and ground state.", "The gap in r²SCAN+rVV10 is typically 20 to 30% too narrow, by our tests."], "caution": "The crystal's structure or ground state is in some doubt; see the notes after the results.", "structure": {"origin_choice": 2, "cell": {"a": 5.504, "b": 12.199, "c": 26.688}, "sites": [["Ce", "8a", 0.125, 0.125, 0.125], ["H", "32h", 0.0535, 0.0042, 0.3045], ["H", "32h", 0.1228, 0.3485, 0.9781], ["S", "16g", 0.125, 0.125, 0.4319], ["O", "32h", 0.0931, 0.3589, 0.7128], ["O", "32h", 0.0999, 0.0274, 0.8511], ["O", "32h", 0.1064, 0.3151, 0.3053]], "relaxed_in": "r²SCAN+rVV10", "starting_structure": "a calculated one from the Materials Project"}, "values": {"mean_charges_e": {"Ce": 2.62, "H": 0.66, "S": 4.1, "O": -1.34}, "charges_of_unlike_sites_e": {"O1": -1.4, "O2": -1.37, "O3": -1.25}, "mean_basin_volumes_Å3": {"Ce": 15.0, "H": 1.6, "S": 3.5, "O": 15.8}}, "ground_state": {"method": "r²SCAN+rVV10", "program": "our DFT code", "energy_above_hull_meV_per_atom": 0, "magnetic_order": "none"}, "notes_on_the_results": {"notes": ["The remaining notes are on the crystal's structure and ground state.", "One compound that might be among its lowest competing phases, Ce₂(SO₄)₃·4H₂O (space group P2_1/c, with 116 atoms in its primitive cell), went uncalculated, so the energy above the hull may be too low."]}, "run_times": {"this_property": ["Our DFT code, r²SCAN+rVV10 single point with Bader charges (46 atoms, 80 k-points): 60 s on 16 vCPUs (AMD EPYC)."]}}